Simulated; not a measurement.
{"formula": "RbCaCdBr5", "space_group": "C2/c", "property": "spin–orbit splittings at the band edges", "method": {"name": "r²SCAN with spin–orbit coupling", "program": "dft", "known_error": "In our tests on 11 semiconductors with no atom heavier than tellurium, r²SCAN's split-off energies were typically 5% under the measured ones (in Carrier and Wei, arXiv:cond-mat/0403409), while its gaps are usually too narrow, and its spin splittings have had only one test against measurement (Sakano et al., arXiv:1205.3005)."}, "notes": ["The bands, and so the gap, were made self-consistent with spin–orbit coupling, with no atom moved.", "The crystal has an inversion, which with time reversal keeps every level twofold, so no band's spins are split.", "The remaining notes are on the crystal's structure and ground state.", "The gap of a halide in r²SCAN+rVV10 is typically 25 to 35% too narrow, by our tests."], "structure": {"cell": {"a": 9.415, "b": 12.684, "c": 10.274, "beta": 111.97}, "sites": [["Rb", "4e", 0, 0.3491, 0.25], ["Ca", "4a", 0, 0, 0], ["Cd", "4e", 0, 0.6833, 0.25], ["Br", "4e", 0, 0.0842, 0.25], ["Br", "8f", 0.1235, 0.2074, 0.6066], ["Br", "8f", 0.1846, 0.4342, 0.9539]], "relaxed_in": "r²SCAN+rVV10", "starting_structure": "a calculated one from the Alexandria database"}, "values": {"r²SCAN_gap_without_the_coupling_eV": 3.95, "r²SCAN_gap_with_the_coupling_eV": 3.84, "valence_top_at": "Γ", "conduction_bottom_at": "Γ", "valence_spin_splitting_meV": 0, "valence_spin_splitting_coefficient_α_eV_Å": 0, "conduction_spin_splitting_meV": 0, "conduction_spin_splitting_coefficient_α_eV_Å": 0}, "ground_state": {"method": "r²SCAN+rVV10", "program": "dft", "energy_above_hull_meV_per_atom": 54, "magnetic_order": "none"}, "notes_on_the_results": {"notes": ["Without the coupling, neither edge is a threefold level that lies clear of the other bands, so no split-off energy is given."]}, "run_times": {"this_property": ["r²SCAN single point (16 atoms, 18 k-points): 12 s on 4 vCPUs (Intel Xeon).", "r²SCAN single point (16 atoms, 84 k-points): 11 s on 16 vCPUs (Intel Xeon).", "r²SCAN single point with band energies (16 atoms, 18 k-points, bands at 54 k-points): 16 s on 16 vCPUs (Intel Xeon).", "r²SCAN single point with band energies (16 atoms, 18 k-points, bands at 5 k-points): 14 s on 4 vCPUs (Intel Xeon).", "r²SCAN+SOC single point with band energies (16 atoms, 18 k-points, with a search for the band edges over many further k-points): 23 s on 16 vCPUs (Intel Xeon).", "Together these used 15 vCPU-minutes."]}}